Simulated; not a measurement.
{"formula": "PbI2", "space_group": "P6_3mc", "property": "relaxed structure and formation energy", "method": {"name": "r²SCAN+rVV10", "program": "dft", "known_error": "On layered crystals in our tests, it missed measured formation enthalpies by 0.08 eV per atom and volumes by 1.9% on average. Its competing phases and elements may have used any of our builds. Put on one zero, their energies agreed within 0.13 meV per atom in nine of ten, but about one magnetic run in fifty ended in another state."}, "notes": ["A learned potential took the relaxation's first steps, and DFT finished it. No distortion of lower symmetry was looked for, except any that an order of spins or orbitals brings, so the crystal may be unstable against one.", "The values with spin–orbit coupling rest on a further run, with no atom moved. All the others leave it out. In our tests on four compounds of Pb, formation energies lay 0.12 eV per atom below measured enthalpies on average without the coupling, and 0.03 below with it.", "The hull is built from a list of measured and predicted phases of these elements, in the same method. Most of those were relaxed by a learned potential and then loosely by DFT, which in a few left the potential's cell as it was.", "Without spin–orbit coupling, which lowers free atoms of Tl, Pb, Bi and Po, the cohesive energy is too high.", "A label such as Pb1 counts that element's sites, in the structure's order.", "The formation energy is relative to fcc Pb and solid I₂.", "The list of phases keeps few compounds that are far from stable, so others may well be bound, and the lowest mixture would then be lower.", "Without spin–orbit coupling, the gap in r²SCAN+rVV10 of a halide of Tl or Pb is typically about 10% too narrow.", "With spin–orbit coupling a gap in r²SCAN+rVV10 is usually too narrow, so it needn't be nearer the real one than the gap without."], "structure": {"cell": {"a": 4.561, "c": 28.228}, "sites": [["Pb", "2b", "1/3", "2/3", 0], ["Pb", "2b", "1/3", "2/3", 0.2498], ["I", "2a", 0, 0, 0.0667], ["I", "2a", 0, 0, 0.3164], ["I", "2b", "1/3", "2/3", 0.4334], ["I", "2b", "1/3", "2/3", 0.6831]], "relaxed_in": "r²SCAN+rVV10", "before_relaxation": {"source": "a calculated one from the Materials Project", "space_group": "P6_3mc", "cell": {"a": 4.632, "c": 29.219}, "sites": [["Pb", "2b", "1/3", "2/3", 0], ["Pb", "2b", "1/3", "2/3", 0.2504], ["I", "2a", 0, 0, 0.0636], ["I", "2a", 0, 0, 0.3141], ["I", "2b", "1/3", "2/3", 0.4364], ["I", "2b", "1/3", "2/3", 0.6866]]}}, "values": {"formation_energy_eV_per_atom": -0.732, "energy_above_hull_meV_per_atom": 0, "cohesive_energy_eV_per_atom": 2.74, "band_gap_eV": 2.58, "gap_is_direct": true, "least_direct_gap_eV": 2.58, "density_g_per_cm3": 6.02, "volume_Å3_per_atom": 42.38, "magnetic_order": "none", "formation_energy_with_spin_orbit_eV_per_atom": -0.645, "band_gap_with_spin_orbit_eV": 1.73, "least_direct_gap_with_spin_orbit_eV": 1.73, "dimensions_of_bonding": 2, "is_polar": true, "nearest_neighbours_Å": {"Pb–I": 3.24}, "neighbours": {"Pb1": "6 I at 3.24 Å [PbI₆ octahedron]", "Pb2": "6 I at 3.24 Å [PbI₆ octahedron]", "I1": "3 Pb at 3.24 Å", "I2": "3 Pb at 3.24 Å", "I3": "3 Pb at 3.24 Å", "I4": "3 Pb at 3.24 Å"}, "lowest_mixture_of_other_formulas": [{"formula": "I2", "share_of_atoms": 0.667}, {"formula": "Pb", "share_of_atoms": 0.333}], "energy_above_that_mixture_meV_per_atom": -732}, "measured": ["Measured: band gap 2.54 eV (4-layer polytype, 1.5 K).", "Measured: band gap 2.56 eV (4-layer polytype, 4.2 K).", "Measured on PbI2 (P-3m1): cohesive energy 1.97 eV per atom.", "Measured on PbI2 (P-3m1): cohesive energy 2.02 eV per atom (heats of formation).", "Measured on PbI2 (P-3m1): density 6.2 g/cm³ (300 K).", "Measured on PbI2 (P-3m1): formation enthalpy -175.5 kJ/mol, or -0.6063 eV/atom (standard enthalpy quoted from a thermochemical table).", "Measured on PbI2 (hexagonal, P-3m1): formation enthalpy -175.3 kJ/mol (298 K).", "Measured on PbI2 (R-3m): volume 41.84 Å³/atom (diffraction)."], "notes_on_the_results": {"notes": ["Through its 6 I, each Pb shares edges with 6 Pb.", "The strongest bonds, judged by their lengths, form layers, and the shortest contact between those is I–I at 4.21 Å.", "Another structure of this formula, a measured one (COD 9009114) in space group P-3m1, is level with the crystal, and has nearly the same volume.", "No moments survive from a start with parallel spins.", "The band gap is direct, at Γ."]}, "run_times": {"relaxation_and_ground_state": ["The learned potential PET-MAD, first guess at the structure, which DFT may not use (12 atoms): 16 s on 4 vCPUs (AMD EPYC).", "r²SCAN+rVV10 single point, 2 runs (12 atoms, 25 k-points): 10 s and 16 s (spin-polarised) on 4 vCPUs (AMD EPYC).", "r²SCAN+rVV10 relaxation (12 atoms, 25 k-points, 6 steps): 18 s on 4 vCPUs (AMD EPYC).", "r²SCAN+rVV10 relaxation (12 atoms, 128 k-points, 2 steps): 10 s on 16 vCPUs (AMD EPYC).", "r²SCAN+rVV10 single point with band energies (12 atoms, 25 k-points, bands at 30 k-points): 9 s on 16 vCPUs (AMD EPYC).", "r²SCAN+rVV10 single point with band energies (12 atoms, 25 k-points, bands at 3 k-points): 10 s on 4 vCPUs (AMD EPYC).", "r²SCAN+rVV10+SOC single point with band energies, 2 runs (12 atoms, 25 k-points): 14 s (bands at 8 k-points) and 15 s (with a search for the band edges over many further k-points) on 16 vCPUs (AMD EPYC).", "Together these used 17 vCPU-minutes."]}}